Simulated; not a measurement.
{"formula": "Zn3(HPO4)(SeO3)2·H2O", "space_group": "P-1", "property": "Bader charges", "method": {"name": "r²SCAN, with Bader's analysis of the density", "program": "our DFT code", "known_error": "In our tests on over 100 crystals, our DFT code's and VASP's mean charges of an element differed by 0.01 e in the median, and by about 0.3 e at most, in perchlorates, where our DFT code's match a calculation with all the electrons."}, "notes": ["Sites are numbered by element in the order of the structure's list, and are given only where an element's atoms differ by 0.05 e or more.", "A Bader charge is not an oxidation state: in a salt it's usually smaller, and in an alloy it also counts how the atoms share the space.", "Our own script averages the atoms' charges, and gives any maximum of the density on a bond between two like atoms of a non-metal or metalloid to those atoms.", "The remaining notes are on the crystal's structure and ground state.", "The gap in r²SCAN is typically 20 to 30% too narrow, by our tests."], "structure": {"cell": {"a": 7.856, "b": 8.049, "c": 8.827, "alpha": 66.28, "beta": 68.69, "gamma": 69.78}, "sites": [["Zn", "1a", 0, 0, 0], ["Zn", "1h", 0.5, 0.5, 0.5], ["Zn", "2i", 0.0296, 0.6649, 0.805], ["Zn", "2i", 0.1719, 0.3056, 0.5836], ["H", "2i", 0.1267, 0.9652, 0.3011], ["H", "2i", 0.1857, 0.0534, 0.4008], ["H", "2i", 0.414, 0.8911, 1.0254], ["P", "2i", 0.3165, 0.2451, 0.8868], ["Se", "2i", 0.214, 0.5683, 0.2175], ["Se", "2i", 0.3406, 0.8431, 0.6905], ["O", "2i", 0.0454, 0.44, 0.3299], ["O", "2i", 0.0604, 0.7769, 0.2354], ["O", "2i", 0.1442, 0.0793, 0.2995], ["O", "2i", 0.1452, 0.8217, 0.865], ["O", "2i", 0.1587, 0.3943, 0.9537], ["O", "2i", 0.264, 0.0571, 0.9588], ["O", "2i", 0.2729, 0.0568, 0.5511], ["O", "2i", 0.2959, 0.7026, 0.6145], ["O", "2i", 0.3098, 0.4908, 0.3855], ["O", "2i", 0.3632, 0.3063, 0.6898], ["O", "2i", 0.4927, 0.2319, 0.9386]], "relaxed_in": "r²SCAN", "starting_structure": "a measured one from the Crystallography Open Database"}, "values": {"mean_charges_e": {"Zn": 1.43, "H": 0.65, "P": 3.88, "Se": 2.08, "O": -1.3}, "charges_of_unlike_sites_e": {"Zn1": 1.44, "Zn2": 1.47, "Zn3": 1.44, "Zn4": 1.4, "H1": 0.62, "H2": 0.65, "H3": 0.67, "O1": -1.16, "O2": -1.15, "O3": -1.25, "O4": -1.17, "O5": -1.52, "O6": -1.53, "O7": -1.17, "O8": -1.15, "O9": -1.17, "O10": -1.51, "O11": -1.49}, "mean_basin_volumes_Å3": {"Zn": 9.2, "H": 1.7, "P": 2.8, "Se": 16.7, "O": 14.7}}, "ground_state": {"method": "r²SCAN", "program": "our DFT code", "energy_above_hull_meV_per_atom": 0, "magnetic_order": "none"}, "run_times": {"this_property": ["Our DFT code, r²SCAN single point with Bader charges (40 atoms, 100 k-points): 42 s on 16 vCPUs (AMD EPYC)."]}}